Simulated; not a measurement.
{"formula": "Li2SO4·H2O", "space_group": "P2_1", "property": "permittivity and refractive index", "units": {}, "notes": ["The starting structure is a measured one from the Crystallography Open Database, with 20 atoms in the primitive cell.", "A method without structure_from relaxed the crystal itself. Its time sums all of its runs on this crystal, with any search of magnetic orders. A method with structure_from starts from that ground state, whose runs its time leaves out, and so does one with relaxed_again_from, which then relaxes the crystal by its own method. Runs on elements and free atoms, which many crystals share, are mostly left out too. Machines differ, so like runs' times can differ severalfold. K-points are counted before symmetry."], "notes_on_several_methods": [{"methods": ["B3LYP", "HSE06", "HSE06+D3", "HSEsol", "PBE0", "r²SCAN0", "r²SCANh"], "note": "The force constants come from a coarser k-mesh than usual, and are corrected by the change that r²SCAN shows between the two."}], "calculated": {"the local density approximation": [{"method": "LDA", "program": "our DFT code", "structure_from": "LDA", "calculation": "the dielectric response", "qualified_as": {"refractive index": "of the electrons alone, at long wavelengths", "birefringence": "of the electrons alone, at long wavelengths; in size"}, "values": {"static permittivity": 5.09, "electronic permittivity": 2.37, "refractive index": 1.54, "birefringence": 0.046}, "details": {"static permittivity": "a mean over directions, with 4.4 along a, 6.58 across it in the plane of a and b, and 4.29 normal to that of the calculated P2_1 cell", "electronic permittivity": "a mean over directions, with 2.32 along a, 2.44 across it in the plane of a and b, and 2.36 normal to that of the calculated P2_1 cell", "refractive index": "a mean over directions, with 1.52 along a, 1.56 across it in the plane of a and b, and 1.54 normal to that of the calculated P2_1 cell"}, "vCPU_hours": 0.39, "longest_run": "Our DFT code, LDA DFPT Γ-point phonons, permittivity and Born charges with their ground state (20 atoms, 60 k-points): 88 s on 16 vCPUs (AMD EPYC)"}], "GGAs": [{"method": "BLYP", "program": "our DFT code", "structure_from": "BLYP", "calculation": "the dielectric response", "qualified_as": {"refractive index": "of the electrons alone, at long wavelengths", "birefringence": "of the electrons alone, at long wavelengths; in size"}, "values": {"static permittivity": 5.11, "electronic permittivity": 2.2, "refractive index": 1.48, "birefringence": 0.0295}, "details": {"static permittivity": "a mean over directions, with 4.71 along a, 6.04 across it in the plane of a and b, and 4.57 normal to that of the calculated P2_1 cell", "electronic permittivity": "a mean over directions, with 2.17 along a, 2.24 across it in the plane of a and b, and 2.18 normal to that of the calculated P2_1 cell", "refractive index": "a mean over directions, with 1.47 along a, 1.5 across it in the plane of a and b, and 1.48 normal to that of the calculated P2_1 cell"}, "vCPU_hours": 0.58, "longest_run": "Our DFT code, BLYP DFPT Γ-point phonons, permittivity and Born charges with their ground state (20 atoms, 48 k-points): 2.2 min on 16 vCPUs (AMD EPYC)"}, {"method": "PBE", "program": "our DFT code", "structure_from": "PBE", "calculation": "the dielectric response", "qualified_as": {"refractive index": "of the electrons alone, at long wavelengths", "birefringence": "of the electrons alone, at long wavelengths; in size"}, "values": {"static permittivity": 5.23, "electronic permittivity": 2.22, "refractive index": 1.49, "birefringence": 0.0324}, "details": {"static permittivity": "a mean over directions, with 4.75 along a, 6.34 across it in the plane of a and b, and 4.59 normal to that of the calculated P2_1 cell", "electronic permittivity": "a mean over directions, with 2.19 along a, 2.27 across it in the plane of a and b, and 2.21 normal to that of the calculated P2_1 cell", "refractive index": "a mean over directions, with 1.48 along a, 1.51 across it in the plane of a and b, and 1.49 normal to that of the calculated P2_1 cell"}, "vCPU_hours": 0.41, "longest_run": "Our DFT code, PBE DFPT Γ-point phonons, permittivity and Born charges with their ground state (20 atoms, 48 k-points): 93 s on 16 vCPUs (AMD EPYC)"}, {"method": "PBEsol", "program": "our DFT code", "structure_from": "PBEsol", "calculation": "the dielectric response", "qualified_as": {"refractive index": "of the electrons alone, at long wavelengths", "birefringence": "of the electrons alone, at long wavelengths; in size"}, "values": {"static permittivity": 5.12, "electronic permittivity": 2.29, "refractive index": 1.51, "birefringence": 0.0388}, "details": {"static permittivity": "a mean over directions, with 4.64 along a, 6.24 across it in the plane of a and b, and 4.48 normal to that of the calculated P2_1 cell", "electronic permittivity": "a mean over directions, with 2.24 along a, 2.34 across it in the plane of a and b, and 2.27 normal to that of the calculated P2_1 cell", "refractive index": "a mean over directions, with 1.5 along a, 1.53 across it in the plane of a and b, and 1.51 normal to that of the calculated P2_1 cell"}, "vCPU_hours": 1.0, "longest_run": "Our DFT code, PBEsol DFPT Γ-point phonons, permittivity and Born charges with their ground state (20 atoms, 48 k-points): 3.9 min on 16 vCPUs (Intel Xeon)"}, {"method": "revPBE", "program": "our DFT code", "structure_from": "revPBE", "calculation": "the dielectric response", "qualified_as": {"refractive index": "of the electrons alone, at long wavelengths", "birefringence": "of the electrons alone, at long wavelengths; in size"}, "values": {"static permittivity": 5.51, "electronic permittivity": 2.15, "refractive index": 1.47, "birefringence": 0.0277}, "details": {"static permittivity": "a mean over directions, with 5.05 along a, 6.57 across it in the plane of a and b, and 4.91 normal to that of the calculated P2_1 cell", "electronic permittivity": "a mean over directions, with 2.13 along a, 2.19 across it in the plane of a and b, and 2.14 normal to that of the calculated P2_1 cell", "refractive index": "a mean over directions, with 1.46 along a, 1.48 across it in the plane of a and b, and 1.46 normal to that of the calculated P2_1 cell"}, "vCPU_hours": 0.71, "longest_run": "Our DFT code, revPBE DFPT Γ-point phonons, permittivity and Born charges with their ground state (20 atoms, 36 k-points): 2.7 min on 16 vCPUs (AMD EPYC)"}, {"method": "RPBE", "program": "our DFT code", "structure_from": "RPBE", "calculation": "the dielectric response", "qualified_as": {"refractive index": "of the electrons alone, at long wavelengths", "birefringence": "of the electrons alone, at long wavelengths; in size"}, "values": {"static permittivity": 5.61, "electronic permittivity": 2.14, "refractive index": 1.46, "birefringence": 0.0267}, "details": {"static permittivity": "a mean over directions, with 5.06 along a, 6.84 across it in the plane of a and b, and 4.94 normal to that of the calculated P2_1 cell", "electronic permittivity": "a mean over directions, with 2.12 along a, 2.18 across it in the plane of a and b, and 2.13 normal to that of the calculated P2_1 cell", "refractive index": "a mean over directions, with 1.46 along a, 1.48 across it in the plane of a and b, and 1.46 normal to that of the calculated P2_1 cell"}, "vCPU_hours": 0.29, "longest_run": "Our DFT code, RPBE DFPT Γ-point phonons, permittivity and Born charges with their ground state (20 atoms, 36 k-points): 66 s on 16 vCPUs (AMD EPYC)"}], "GGAs with dispersion forces": [{"method": "PBE+D3", "program": "our DFT code", "structure_from": "PBE+D3", "calculation": "the dielectric response", "qualified_as": {"refractive index": "of the electrons alone, at long wavelengths", "birefringence": "of the electrons alone, at long wavelengths; in size"}, "values": {"static permittivity": 5.72, "electronic permittivity": 2.29, "refractive index": 1.51, "birefringence": 0.0389}, "details": {"static permittivity": "a mean over directions, with 4.54 along a, 8.2 across it in the plane of a and b, and 4.4 normal to that of the calculated P2_1 cell", "electronic permittivity": "a mean over directions, with 2.24 along a, 2.34 across it in the plane of a and b, and 2.27 normal to that of the calculated P2_1 cell", "refractive index": "a mean over directions, with 1.5 along a, 1.53 across it in the plane of a and b, and 1.51 normal to that of the calculated P2_1 cell"}, "vCPU_hours": 0.58, "longest_run": "Our DFT code, PBE+D3 DFPT Γ-point phonons, permittivity and Born charges with their ground state (20 atoms, 48 k-points): 2.2 min on 16 vCPUs (AMD EPYC)"}, {"method": "revPBE+D3", "program": "our DFT code", "structure_from": "revPBE+D3", "calculation": "the dielectric response", "qualified_as": {"refractive index": "of the electrons alone, at long wavelengths", "birefringence": "of the electrons alone, at long wavelengths; in size"}, "values": {"static permittivity": 5.18, "electronic permittivity": 2.3, "refractive index": 1.51, "birefringence": 0.0362}, "details": {"static permittivity": "a mean over directions, with 4.69 along a, 6.51 across it in the plane of a and b, and 4.34 normal to that of the calculated P2_1 cell", "electronic permittivity": "a mean over directions, with 2.25 along a, 2.35 across it in the plane of a and b, and 2.29 normal to that of the calculated P2_1 cell", "refractive index": "a mean over directions, with 1.5 along a, 1.53 across it in the plane of a and b, and 1.51 normal to that of the calculated P2_1 cell"}, "vCPU_hours": 0.36, "longest_run": "Our DFT code, revPBE+D3 DFPT Γ-point phonons, permittivity and Born charges with their ground state (20 atoms, 48 k-points): 81 s on 16 vCPUs (AMD EPYC)"}], "meta-GGAs": [{"method": "r²SCAN", "program": "our DFT code", "structure_from": "r²SCAN", "calculation": "the dielectric response", "qualified_as": {"refractive index": "of the electrons alone, at long wavelengths", "birefringence": "of the electrons alone, at long wavelengths; in size"}, "values": {"static permittivity": 5.25, "electronic permittivity": 2.19, "refractive index": 1.48, "birefringence": 0.0312}, "details": {"static permittivity": "a mean over directions, with 4.42 along a, 7.06 across it in the plane of a and b, and 4.27 normal to that of the calculated P2_1 cell", "electronic permittivity": "a mean over directions, with 2.16 along a, 2.24 across it in the plane of a and b, and 2.18 normal to that of the calculated P2_1 cell", "refractive index": "a mean over directions, with 1.47 along a, 1.5 across it in the plane of a and b, and 1.48 normal to that of the calculated P2_1 cell"}, "vCPU_hours": 0.16, "longest_run": "Our DFT code, r²SCAN DFPT Γ-point phonons, permittivity and Born charges with their ground state (20 atoms, 48 k-points, further k-points of its own for the field's response): 35 s on 16 vCPUs (Intel Xeon)"}, {"method": "r²SCAN", "program": "VASP 6.6.1", "structure_from": "r²SCAN", "calculation": "the dielectric response", "qualified_as": {"refractive index": "of the electrons alone, at long wavelengths", "birefringence": "of the electrons alone, at long wavelengths; in size"}, "notes": ["VASP calculated the response to a field from finite fields, and the vibrations at Γ from displacements in r²SCAN, for the crystal as our DFT code relaxed it."], "values": {"static permittivity": 5.18, "electronic permittivity": 2.19, "refractive index": 1.48, "birefringence": 0.0309}, "details": {"static permittivity": "a mean over directions, with 4.37 along a, 6.96 across it in the plane of a and b, and 4.19 normal to that of the calculated P2_1 cell", "electronic permittivity": "a mean over directions, with 2.16 along a, 2.24 across it in the plane of a and b, and 2.18 normal to that of the calculated P2_1 cell", "refractive index": "a mean over directions, with 1.47 along a, 1.5 across it in the plane of a and b, and 1.48 normal to that of the calculated P2_1 cell"}}, {"method": "r²SCAN", "program": "our DFT code", "structure_from": "r²SCAN+rVV10", "calculation": "the dielectric response", "qualified_as": {"refractive index": "of the electrons alone, at long wavelengths", "birefringence": "of the electrons alone, at long wavelengths; in size"}, "caution": "Some of these results are doubtful; see the notes after them.", "values": {"electronic permittivity": 2.23, "refractive index": 1.49, "birefringence": 0.0344}, "details": {"electronic permittivity": "a mean over directions, with 2.19 along a, 2.28 across it in the plane of a and b, and 2.22 normal to that of the calculated P2_1 cell", "refractive index": "a mean over directions, with 1.48 along a, 1.51 across it in the plane of a and b, and 1.49 normal to that of the calculated P2_1 cell"}, "vCPU_hours": 11, "longest_run": "Our DFT code, r²SCAN+rVV10 finite-difference Γ-point phonons with their ground state (20 atoms, 48 k-points): 43 min on 16 vCPUs (AMD EPYC)", "notes_on_the_results": {"notes": ["The static permittivity is too unsure to count as a result. A polar vibration, at 51 cm⁻¹, is too near zero to tell whether the crystal would distort, since for such a vibration a real frequency under 60 cm⁻¹ can't be told from an imaginary one."]}}, {"method": "r²SCAN", "program": "our DFT code", "structure_from": "r²SCAN+D4", "calculation": "the dielectric response", "qualified_as": {"refractive index": "of the electrons alone, at long wavelengths", "birefringence": "of the electrons alone, at long wavelengths; in size"}, "values": {"electronic permittivity": 2.22, "refractive index": 1.49, "birefringence": 0.0333}, "details": {"electronic permittivity": "a mean over directions, with 2.18 along a, 2.26 across it in the plane of a and b, and 2.21 normal to that of the calculated P2_1 cell", "refractive index": "a mean over directions, with 1.48 along a, 1.5 across it in the plane of a and b, and 1.48 normal to that of the calculated P2_1 cell"}, "vCPU_hours": 1.8, "longest_run": "Our DFT code, r²SCAN+D4 finite-difference Γ-point phonons with their ground state (20 atoms, 48 k-points): 6.4 min on 16 vCPUs (AMD EPYC)", "time_is_shared_with": ["r²SCAN+D4"]}, {"method": "r²SCAN+D3", "program": "our DFT code", "structure_from": "r²SCAN+D3", "calculation": "the dielectric response", "qualified_as": {"refractive index": "of the electrons alone, at long wavelengths", "birefringence": "of the electrons alone, at long wavelengths; in size"}, "caution": "Some of these results are doubtful; see the notes after them.", "values": {"electronic permittivity": 2.23, "refractive index": 1.49, "birefringence": 0.0343}, "details": {"electronic permittivity": "a mean over directions, with 2.19 along a, 2.28 across it in the plane of a and b, and 2.22 normal to that of the calculated P2_1 cell", "refractive index": "a mean over directions, with 1.48 along a, 1.51 across it in the plane of a and b, and 1.49 normal to that of the calculated P2_1 cell"}, "vCPU_hours": 1.1, "longest_run": "Our DFT code, r²SCAN+D3 DFPT Γ-point phonons, permittivity and Born charges with their ground state (20 atoms, 48 k-points): 4.2 min on 16 vCPUs (AMD EPYC)", "notes_on_the_results": {"notes": ["The static permittivity is too unsure to count as a result. A polar vibration, at 58 cm⁻¹, is too near zero to tell whether the crystal would distort, since for such a vibration a real frequency under 60 cm⁻¹ can't be told from an imaginary one."]}}, {"method": "r²SCAN+D4", "program": "our DFT code", "structure_from": "r²SCAN+D4", "calculation": "the dielectric response", "values": {"static permittivity": 5.75}, "details": {"static permittivity": "a mean over directions, with 4.37 along a, 8.63 across it in the plane of a and b, and 4.24 normal to that of the calculated P2_1 cell"}, "vCPU_hours": 1.8, "longest_run": "Our DFT code, r²SCAN+D4 finite-difference Γ-point phonons with their ground state (20 atoms, 48 k-points): 6.4 min on 16 vCPUs (AMD EPYC)", "time_is_shared_with": ["r²SCAN"]}], "hybrid functionals": [{"method": "B3LYP", "program": "our DFT code", "structure_from": "B3LYP", "calculation": "the dielectric response", "qualified_as": {"refractive index": "of the electrons alone, at long wavelengths", "birefringence": "of the electrons alone, at long wavelengths; in size"}, "values": {"static permittivity": 4.88, "electronic permittivity": 2.12, "refractive index": 1.46, "birefringence": 0.0263}, "details": {"static permittivity": "a mean over directions, with 4.46 along a, 5.85 across it in the plane of a and b, and 4.33 normal to that of the calculated P2_1 cell", "electronic permittivity": "a mean over directions, with 2.09 along a, 2.15 across it in the plane of a and b, and 2.11 normal to that of the calculated P2_1 cell", "refractive index": "a mean over directions, with 1.45 along a, 1.47 across it in the plane of a and b, and 1.45 normal to that of the calculated P2_1 cell"}, "vCPU_hours": 9.4, "longest_run": "Our DFT code, B3LYP DFPT Γ-point phonons with their ground state (20 atoms, 18 k-points): 28 min on 16 vCPUs (Intel Xeon)"}, {"method": "HSE06", "program": "our DFT code", "structure_from": "HSE06", "calculation": "the dielectric response", "qualified_as": {"refractive index": "of the electrons alone, at long wavelengths", "birefringence": "of the electrons alone, at long wavelengths; in size"}, "values": {"static permittivity": 5.0, "electronic permittivity": 2.12, "refractive index": 1.46, "birefringence": 0.0274}, "details": {"static permittivity": "a mean over directions, with 4.5 along a, 6.15 across it in the plane of a and b, and 4.35 normal to that of the calculated P2_1 cell", "electronic permittivity": "a mean over directions, with 2.09 along a, 2.16 across it in the plane of a and b, and 2.11 normal to that of the calculated P2_1 cell", "refractive index": "a mean over directions, with 1.45 along a, 1.47 across it in the plane of a and b, and 1.45 normal to that of the calculated P2_1 cell"}, "vCPU_hours": 8.6, "longest_run": "Our DFT code, HSE06 DFPT Γ-point phonons with their ground state (20 atoms, 18 k-points): 25 min on 16 vCPUs (AMD EPYC)"}, {"method": "HSE06+D3", "program": "our DFT code", "structure_from": "HSE06+D3", "calculation": "the dielectric response", "qualified_as": {"refractive index": "of the electrons alone, at long wavelengths", "birefringence": "of the electrons alone, at long wavelengths; in size"}, "values": {"static permittivity": 5.65, "electronic permittivity": 2.17, "refractive index": 1.47, "birefringence": 0.0325}, "details": {"static permittivity": "a mean over directions, with 4.34 along a, 8.41 across it in the plane of a and b, and 4.19 normal to that of the calculated P2_1 cell", "electronic permittivity": "a mean over directions, with 2.14 along a, 2.22 across it in the plane of a and b, and 2.16 normal to that of the calculated P2_1 cell", "refractive index": "a mean over directions, with 1.46 along a, 1.49 across it in the plane of a and b, and 1.47 normal to that of the calculated P2_1 cell"}, "vCPU_hours": 7.2, "longest_run": "Our DFT code, HSE06+D3 DFPT Γ-point phonons with their ground state (20 atoms, 18 k-points): 18 min on 16 vCPUs (Intel Xeon)"}, {"method": "HSEsol", "program": "our DFT code", "structure_from": "HSEsol", "calculation": "the dielectric response", "qualified_as": {"refractive index": "of the electrons alone, at long wavelengths", "birefringence": "of the electrons alone, at long wavelengths; in size"}, "values": {"static permittivity": 4.89, "electronic permittivity": 2.16, "refractive index": 1.47, "birefringence": 0.0314}, "details": {"static permittivity": "a mean over directions, with 4.42 along a, 6 across it in the plane of a and b, and 4.25 normal to that of the calculated P2_1 cell", "electronic permittivity": "a mean over directions, with 2.13 along a, 2.2 across it in the plane of a and b, and 2.15 normal to that of the calculated P2_1 cell", "refractive index": "a mean over directions, with 1.46 along a, 1.48 across it in the plane of a and b, and 1.47 normal to that of the calculated P2_1 cell"}, "vCPU_hours": 6.1, "longest_run": "Our DFT code, HSEsol DFPT Γ-point phonons with their ground state (20 atoms, 18 k-points): 15 min on 16 vCPUs (AMD EPYC)"}, {"method": "PBE0", "program": "our DFT code", "structure_from": "PBE0", "calculation": "the dielectric response", "qualified_as": {"refractive index": "of the electrons alone, at long wavelengths", "birefringence": "of the electrons alone, at long wavelengths; in size"}, "values": {"static permittivity": 4.98, "electronic permittivity": 2.12, "refractive index": 1.46, "birefringence": 0.0275}, "details": {"static permittivity": "a mean over directions, with 4.49 along a, 6.11 across it in the plane of a and b, and 4.34 normal to that of the calculated P2_1 cell", "electronic permittivity": "a mean over directions, with 2.09 along a, 2.16 across it in the plane of a and b, and 2.11 normal to that of the calculated P2_1 cell", "refractive index": "a mean over directions, with 1.45 along a, 1.47 across it in the plane of a and b, and 1.45 normal to that of the calculated P2_1 cell"}, "vCPU_hours": 11, "longest_run": "Our DFT code, PBE0 DFPT Γ-point phonons with their ground state (20 atoms, 18 k-points): 33 min on 16 vCPUs (AMD EPYC)"}, {"method": "r²SCAN with independent particles and HSE06's gap", "program": "our DFT code", "structure_from": "r²SCAN", "calculation": "an absorption spectrum", "qualified_as": {"electronic permittivity": "a mean over directions"}, "values": {"electronic permittivity": 2.25}, "vCPU_hours": 0.62, "longest_run": "Our DFT code, r²SCAN single point with independent-particle optics (20 atoms, 80 k-points, 53 empty bands): 5.9 min on 4 vCPUs (Intel Xeon)", "time_is_shared_with": ["r²SCAN with independent particles and HSE06's gap, at 589 nm", "r²SCAN with independent particles and HSE06's gap, at long wavelengths"]}, {"method": "r²SCAN with independent particles and HSE06's gap, at 589 nm", "program": "our DFT code", "structure_from": "r²SCAN", "calculation": "an absorption spectrum", "qualified_as": {"refractive index": "a mean over directions", "birefringence": "in size"}, "values": {"refractive index": 1.51, "birefringence": 0.0188}, "vCPU_hours": 0.62, "longest_run": "Our DFT code, r²SCAN single point with independent-particle optics (20 atoms, 80 k-points, 53 empty bands): 5.9 min on 4 vCPUs (Intel Xeon)", "time_is_shared_with": ["r²SCAN with independent particles and HSE06's gap", "r²SCAN with independent particles and HSE06's gap, at long wavelengths"]}, {"method": "r²SCAN with independent particles and HSE06's gap, at long wavelengths", "program": "our DFT code", "structure_from": "r²SCAN", "calculation": "an absorption spectrum", "qualified_as": {"refractive index": "a mean over directions", "birefringence": "in size"}, "values": {"refractive index": 1.5, "birefringence": 0.0185}, "vCPU_hours": 0.62, "longest_run": "Our DFT code, r²SCAN single point with independent-particle optics (20 atoms, 80 k-points, 53 empty bands): 5.9 min on 4 vCPUs (Intel Xeon)", "time_is_shared_with": ["r²SCAN with independent particles and HSE06's gap", "r²SCAN with independent particles and HSE06's gap, at 589 nm"]}, {"method": "r²SCAN0", "program": "our DFT code", "structure_from": "r²SCAN0", "calculation": "the dielectric response", "qualified_as": {"refractive index": "of the electrons alone, at long wavelengths", "birefringence": "of the electrons alone, at long wavelengths; in size"}, "values": {"static permittivity": 5.1, "electronic permittivity": 2.11, "refractive index": 1.45, "birefringence": 0.0276}, "details": {"static permittivity": "a mean over directions, with 4.31 along a, 6.84 across it in the plane of a and b, and 4.16 normal to that of the calculated P2_1 cell", "electronic permittivity": "a mean over directions, with 2.09 along a, 2.15 across it in the plane of a and b, and 2.11 normal to that of the calculated P2_1 cell", "refractive index": "a mean over directions, with 1.44 along a, 1.47 across it in the plane of a and b, and 1.45 normal to that of the calculated P2_1 cell"}, "vCPU_hours": 9.0, "longest_run": "Our DFT code, r²SCAN0 DFPT Γ-point phonons with their ground state (20 atoms, 18 k-points): 25 min on 16 vCPUs (AMD EPYC)"}, {"method": "r²SCANh", "program": "our DFT code", "structure_from": "r²SCANh", "calculation": "the dielectric response", "qualified_as": {"refractive index": "of the electrons alone, at long wavelengths", "birefringence": "of the electrons alone, at long wavelengths; in size"}, "values": {"static permittivity": 5.22, "electronic permittivity": 2.16, "refractive index": 1.47, "birefringence": 0.0298}, "details": {"static permittivity": "a mean over directions, with 4.37 along a, 7.05 across it in the plane of a and b, and 4.22 normal to that of the calculated P2_1 cell", "electronic permittivity": "a mean over directions, with 2.13 along a, 2.2 across it in the plane of a and b, and 2.15 normal to that of the calculated P2_1 cell", "refractive index": "a mean over directions, with 1.46 along a, 1.48 across it in the plane of a and b, and 1.47 normal to that of the calculated P2_1 cell"}, "vCPU_hours": 7.2, "longest_run": "Our DFT code, r²SCANh DFPT Γ-point phonons with their ground state (20 atoms, 18 k-points): 19 min on 16 vCPUs (AMD EPYC)"}]}}